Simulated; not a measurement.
{"formula": "Ta3Al2C", "space_group": "P4_132", "property": "orbital make-up of the electronic states", "method": {"name": "r²SCAN, with Löwdin's projections of the states", "program": "our DFT code", "known_error": "In our tests on 61 crystals, our DFT code and VASP agreed within 0.05 eV on a centre and 1 point on a share nine times in ten, but another choice of orbitals often changes a share by 10 to 60% of itself, and typically moves a centre by 0.1 eV, or by 0.3 for an early metal's d and 0.7 for a metal's p."}, "notes": ["Our DFT code projects the states on free atoms' orbitals, made orthogonal by Löwdin's method, and our own script averages over energy, so counts and shares are approximate.", "A shell's centre is the mean energy of the middle 80% of its filled states, over all its element's atoms, and its marks are the means around their 10% and 90% points. Its count includes its share of the bonds, so a formally empty shell has one too.", "Energies are from the Fermi level, and states are counted down to −17 eV. A shell may have gaps between its marks, so its centre is a mean and needn't be a level. Weight in a distant band can pull a mark far out, and the centre too.", "Densities of states are of both spins, and are converged to about 5%, except beside narrow peaks and in dips. Those at the Fermi level are averaged over about 0.1 eV, so beside a steep edge they take in its tail.", "The rest of the states lies in shells that aren't named, such as most elements' outer s, or in no orbital, as between the atoms. Most metals' empty p shells aren't projected on, so their neighbours' counts and shares take in part of that weight.", "These states are calculated without spin–orbit coupling, which would split Ta 5d."], "structure": {"cell": {"a": 7.059}, "sites": [["Ta", "12d", 0.125, 0.205, 0.455], ["Al", "8c", 0.0705, 0.0705, 0.0705], ["C", "4a", 0.375, 0.375, 0.375]], "relaxed_in": "r²SCAN", "starting_structure": "a calculated one from the Materials Project"}, "values": {"filled_shells": {"Ta 5d": {"electrons_per_atom": 4.0, "centre_eV": -3.01, "lower_mark_eV": -7.0, "upper_mark_eV": -0.9}, "Al 3p": {"electrons_per_atom": 2.3, "centre_eV": -3.87, "lower_mark_eV": -7.6, "upper_mark_eV": -1.5}, "C 2p": {"electrons_per_atom": 3.3, "centre_eV": -4.46, "lower_mark_eV": -6.6, "upper_mark_eV": -2.1}}, "states_at_the_fermi_level_per_eV_per_atom": 0.28, "mean_states_per_eV_per_atom_in_ranges_from_the_fermi_level": {"−1.5 to 0 eV": 0.37, "−0.3 to 0 eV": 0.24, "0 to 0.3 eV": 0.49, "0 to 1.5 eV": 0.45}, "shares_at_the_fermi_level_percent": {"Ta 5d": 78, "Al 3p": 10, "C 2p": 4, "the rest": 8}, "states_at_the_fermi_level_per_eV_per_atom_of_its_element": {"Ta 5d": 0.44, "Al 3p": 0.086, "C 2p": 0.068}}, "ground_state": {"method": "r²SCAN", "program": "our DFT code", "energy_above_hull_meV_per_atom": 0, "magnetic_order": "none"}, "notes_on_the_results": {"notes": ["Within 1.5 eV of the Fermi level the density of states, per eV and atom and averaged over about 0.1 eV, is highest (0.79) at −1.30 eV. Within 1.5 eV of the Fermi level it is lowest (0.18) at −0.65 eV."]}, "run_times": {"this_property": ["Our DFT code, r²SCAN single point with density of states (24 atoms, 5×5×5 k-mesh, 10×10×10 k-mesh for the density of states): 53 s on 16 vCPUs (AMD EPYC)."]}}